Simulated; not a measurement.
{"formula": "Ir2InB2", "space_group": "Fddd", "property": "orbital make-up of the electronic states", "method": {"name": "r²SCAN, with Löwdin's projections of the states", "program": "our DFT code", "known_error": "In our tests on 61 crystals, our DFT code and VASP agreed within 0.05 eV on a centre and 1 point on a share nine times in ten, but another choice of orbitals often changes a share by 10 to 60% of itself, and typically moves a centre by 0.1 eV, or by 0.3 for an early metal's d and 0.7 for a metal's p."}, "notes": ["Our DFT code projects the states on free atoms' orbitals, made orthogonal by Löwdin's method, and our own script averages over energy, so counts and shares are approximate.", "A shell's centre is the mean energy of the middle 80% of its filled states, over all its element's atoms, and its marks are the means around their 10% and 90% points. Its count includes its share of the bonds, so a formally empty shell has one too.", "Energies are from the Fermi level, and states are counted down to −12 eV, or −17 for In 5s, In 5p and B 2p. A shell may have gaps between its marks, so its centre is a mean and needn't be a level. Weight in a distant band can pull a mark far out, and the centre too.", "Densities of states are of both spins, and are converged to about 5%, except beside narrow peaks and in dips. Those at the Fermi level are averaged over about 0.1 eV, so beside a steep edge they take in its tail.", "The rest of the states lies in shells that aren't named, such as most elements' outer s, or in no orbital, as between the atoms. Most metals' empty p shells aren't projected on, so their neighbours' counts and shares take in part of that weight.", "These states are calculated without spin–orbit coupling, which would split In 5p and Ir 5d."], "caution": "The crystal's structure or ground state is in some doubt; see the notes after the results.", "values": {"filled_shells": {"Ir 5d": {"electrons_per_atom": 7.9, "centre_eV": -4.29, "lower_mark_eV": -7.6, "upper_mark_eV": -1.9}, "In 5s": {"electrons_per_atom": 1.0, "centre_eV": -6.58, "lower_mark_eV": -9.6, "upper_mark_eV": -2.1}, "In 5p": {"electrons_per_atom": 1.7, "centre_eV": -4.83, "lower_mark_eV": -10.3, "upper_mark_eV": -0.9}, "B 2p": {"electrons_per_atom": 2.3, "centre_eV": -5.04, "lower_mark_eV": -8.4, "upper_mark_eV": -1.8}}, "states_at_the_fermi_level_per_eV_per_atom": 0.18, "mean_states_per_eV_per_atom_in_ranges_from_the_fermi_level": {"−1.5 to 0 eV": 0.23, "−0.3 to 0 eV": 0.16, "0 to 0.3 eV": 0.23, "0 to 1.5 eV": 0.31}, "shares_at_the_fermi_level_percent": {"Ir 5d": 39, "In 5p": 23, "B 2p": 19, "In 5s": 7, "the rest": 12}, "states_at_the_fermi_level_per_eV_per_atom_of_its_element": {"Ir 5d": 0.18, "In 5s": 0.059, "In 5p": 0.2, "B 2p": 0.084}}, "structure": {"origin_choice": 2, "cell": {"a": 4.983, "b": 9.49, "c": 11.716}, "sites": [["Ir", "16g", 0.125, 0.125, 0.5035], ["In", "8a", 0.125, 0.125, 0.125], ["B", "16f", 0.125, 0.4498, 0.125]], "relaxed_in": "r²SCAN", "starting_structure": "a calculated one from the Alexandria database"}, "ground_state": {"method": "r²SCAN", "program": "our DFT code", "energy_above_hull_meV_per_atom": 27, "magnetic_order": "none"}, "notes_on_the_results": {"notes": ["Within 1.5 eV of the Fermi level the density of states, per eV and atom and averaged over about 0.1 eV, is highest (0.51) at +1.00 eV. It stays above half of that from +0.78 to +1.23 eV. Within 1.5 eV of the Fermi level it is lowest (0.16) at −0.25 eV.", "The remaining notes are on the crystal's structure and ground state.", "Another structure of this formula, one from OQMD in space group I4/mmm, lies 14 meV per atom below the crystal."]}, "run_times": {"this_property": ["Our DFT code, r²SCAN single point with density of states (10 atoms, 9×9×9 k-mesh, 16×16×16 k-mesh for the density of states): 30 s on 16 vCPUs (AMD EPYC)."]}}